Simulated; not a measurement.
{"material": "P6₃/mmc Lu(10-10) on I4₁/amd Sn(101)", "family": "joints between two conductors", "design": {"substrate": "Sn", "film": "Lu", "fit": 1}, "method": "One abrupt interface between two stoichiometric slabs in vacuum, at 0 K, with the film strained to the substrate. Indices are on the axes of each space group's standard setting. Each crystal was relaxed beforehand in r²SCAN+rVV10 in VASP. The learned potential PET-MAD ranked its faces and endings, and with D3 chose the arrangement, and but for magnetic metals and some other magnets set the film's thinning and inner displacements and each slab's far face, which DFT holds as they are. r²SCAN+rVV10 in our DFT code (PAW, 480 eV, dipole correction) relaxed up to 6 Å on each side of the interface, and the same atoms of each slab alone, for up to three pairs of endings. The values are those of the pair with the highest work of separation less the cost of its two cuts, which is the potential's less what the bare slabs gain in DFT.", "check_against_measurements": {"summary": "The works were compared with published values for 30 pairs. The 6 pairs of solid elements, whose values rest on estimated surface energies, were 0.27 J/m² off (root mean square), but the 24 of a metal on a carbide, nitride or boride, mostly measured as liquid drops and then raised by 28% (the median by which the solid metals' calculated surface energies exceed their liquids' measured surface tensions), were 1.3 J/m² too high on average, and their differences hardly beat predicting none (1.15 against 1.26 J/m²). The work functions of 41 faces, nearly all of elements, were 0.31 eV off, and 0.11 eV too low on average. Works between other compounds, and the distance, are unchecked. About a fifth of the library was added after this comparison: most of its magnets, ordered alloys and semimetals, every crystal of over 24 atoms, and those with Pr, Nd or a noble gas.", "properties": {"work of separation": {"bar": "missed, with an error in a change of 1.18 J/m², against a bar of 0.45 and 1.44 for predicting no change", "least_change_taken_as_resolved": "1.45 J/m²"}, "contact potential": {"bar": "missed, with an error in a change of 0.41 eV, against a bar of 0.30 and 0.82 for predicting no change", "least_change_taken_as_resolved": "0.45 eV"}}}, "known_limit": "Where our DFT code holds a lanthanide's 4f shell in the core, it uses pslibrary's PAW files with an added f projector. That projector was set by agreement with VASP, so a repeat in VASP isn't wholly independent.", "warnings": ["The 4f electrons of Lu are held in the core, as for a trivalent atom, by pslibrary's PAW files with an added f projector that was set by agreement with VASP.", "Nothing tests how far the two crystals would react in time, or whether this interface could be grown. Other faces, endings or oxygen contents can give very different values."], "caution": "Some of these results are doubtful; see the notes after them.", "substrate": {"formula": "Sn", "space_group": "I4_1/amd", "lattice_lengths_A": [5.836, 5.836, 3.185], "face": "(101)", "cells_in_the_ending": 1, "outer_planes_before_relaxing": "Sn, Sn at 0.7 Å, Sn at 2.8 Å", "bare_work_function_eV": 4.22}, "film": {"formula": "Lu", "space_group": "P6_3/mmc", "lattice_lengths_A": [3.5, 3.5, 5.46], "face": "(10-10)", "cells_in_the_ending": 1, "outer_planes_before_relaxing": "Lu, Lu at 1.0 Å", "note": "The lattice lengths are the unstrained crystal's, and the bare levels the strained film's.", "bare_work_function_eV": 3.65}, "fit": "5 cells of Lu(10-10) on 5 of Sn(101), with [1-21-3] along [10-1], in 97.0 Å² and 90 atoms; the film is strained by +2.8% and −1.2% in the plane and −0.6% along its normal", "values": {"work_of_separation_J_per_m2": 2.55, "shortest_distance_across_A": 3.0, "contact_potential_eV": -0.56}, "standard_errors": {}, "definitions": {"work_of_separation_J_per_m2": "The energy to part the interface into two relaxed slabs, with the film still strained.", "shortest_distance_across_A": "The shortest distance between an atom of the substrate and one of the film.", "contact_potential_eV": "The film's work function less the substrate's, on the bare faces that join."}, "search": ["the learned potential PET-MAD, with D3's dispersion, relaxed 32 placings, and has a work of separation of 2.59 J/m² for this one", "Sn ends, before relaxing and in one cell of its face, in Sn, Sn at 0.7 Å, Sn at 2.8 Å", "Lu ends, before relaxing and in one cell of its face, in Lu, Lu at 1.0 Å"], "other_endings": [], "bonding": "shortest distance across 3.00 Å (Lu–Sn, the film's atom first); contacts within 1.17 times their covalent radii and 0.7 Å of both atoms' shortest: Lu–Sn 30.9 per nm² at 3.00–3.55 Å", "structure": {"cell_A": [[4.997, 4.386, 0.0], [-12.124, 8.773, 0.0], [0.0, 0.0, 38.4]], "symbols": "Sn Sn Sn Sn Sn Sn Sn Sn Sn Sn Sn Sn Sn Sn Sn Sn Sn Sn Sn Sn Sn Sn Sn Sn Sn Sn Sn Sn Sn Sn Sn Sn Sn Sn Sn Sn Sn Sn Sn Sn Sn Sn Sn Sn Sn Sn Sn Sn Sn Sn Lu Lu Lu Lu Lu Lu Lu Lu Lu Lu Lu Lu Lu Lu Lu Lu Lu Lu Lu Lu Lu Lu Lu Lu Lu Lu Lu Lu Lu Lu Lu Lu Lu Lu Lu Lu Lu Lu Lu Lu", "substrate_atoms": 50, "positions_from_the_learned_potential_A": [[-8.16, 8.36, 7.61], [-5.98, 10.27, 8.22], [-9.28, 7.38, 10.28], [-7.06, 9.33, 10.94], [-5.41, 10.79, 13.07], [-8.19, 8.34, 13.77], [-6.69, 9.69, 15.94], [-9.45, 7.21, 16.57], [-7.73, 8.9, 18.65], [-4.79, 11.16, 19.49], [-4.31, 3.97, 7.61], [-2.13, 5.89, 8.22], [-0.43, 7.38, 10.28], [-3.21, 4.95, 10.94], [-1.56, 6.4, 13.07], [-4.34, 3.95, 13.77], [-2.66, 5.47, 15.9], [-0.1, 7.75, 16.74], [-3.85, 4.06, 19.45], [-1.96, 6.31, 18.74], [-3.74, 8.36, 7.61], [-6.56, 5.89, 8.22], [-4.86, 7.38, 10.28], [-2.64, 9.33, 10.94], [-5.98, 6.4, 13.07], [-3.77, 8.34, 13.77], [-7.12, 5.45, 15.87], [-4.77, 7.49, 16.6], [-4.27, 8.25, 19.44], [-6.29, 5.96, 18.79], [-7.59, 12.75, 7.61], [-10.41, 10.27, 8.22], [-8.71, 11.77, 10.28], [-11.48, 9.33, 10.94], [2.29, 2.01, 13.07], [4.51, 3.95, 13.77], [-11.16, 9.57, 16.05], [3.14, 2.79, 16.41], [-7.34, 12.91, 18.65], [2.06, 1.88, 19.38], [0.11, 3.97, 7.61], [2.29, 5.89, 8.22], [-1.01, 3.0, 10.28], [1.21, 4.95, 10.94], [-2.13, 2.01, 13.07], [0.08, 3.95, 13.77], [1.45, 5.23, 16.35], [-1.28, 2.77, 16.16], [-0.3, 3.57, 18.74], [1.84, 5.54, 19.44], [-3.85, 4.44, 30.79], [-1.35, 6.63, 29.82], [-4.06, 6.2, 27.95], [-1.57, 8.39, 26.96], [-3.84, 4.46, 24.97], [-1.39, 6.65, 24.07], [-4.09, 6.17, 21.92], [-1.58, 8.35, 21.14], [-4.27, 7.95, 30.79], [-6.77, 5.76, 29.82], [-4.49, 9.71, 27.95], [-6.99, 7.51, 26.96], [-4.3, 7.92, 24.97], [-6.75, 5.74, 24.06], [-4.51, 9.68, 22.2], [-7.02, 7.51, 21.27], [2.0, 1.81, 30.79], [4.5, 4.0, 29.82], [1.79, 3.57, 27.95], [-0.72, 1.37, 26.96], [2.0, 1.81, 24.95], [4.5, 4.0, 24.03], [1.82, 3.61, 22.06], [-0.65, 1.46, 21.18], [-9.7, 7.08, 30.79], [-7.2, 9.27, 29.82], [-9.91, 8.83, 27.95], [-7.42, 11.02, 26.96], [-9.7, 7.08, 24.99], [-7.24, 9.29, 24.07], [-9.94, 8.8, 22.03], [-7.44, 10.97, 21.12], [1.58, 5.32, 30.79], [-0.92, 3.12, 29.82], [-3.64, 2.69, 27.95], [-1.14, 4.88, 26.96], [1.57, 5.31, 25.0], [-0.89, 3.12, 24.09], [-3.63, 2.68, 22.2], [-1.12, 4.89, 21.3]], "relaxed_positions_A": [[-8.16, 8.36, 7.61], [-5.98, 10.27, 8.22], [-9.28, 7.38, 10.28], [-7.06, 9.33, 10.94], [-5.41, 10.79, 13.07], [-8.19, 8.34, 13.77], [-6.63, 9.73, 15.9], [-9.4, 7.24, 16.58], [-7.77, 8.88, 18.6], [-4.85, 11.13, 19.5], [-4.31, 3.97, 7.61], [-2.13, 5.89, 8.22], [-0.43, 7.38, 10.28], [-3.21, 4.95, 10.94], [-1.56, 6.4, 13.07], [-4.34, 3.95, 13.77], [-2.63, 5.44, 15.86], [-0.05, 7.78, 16.76], [-3.87, 4.11, 19.49], [-2.01, 6.32, 18.7], [-3.74, 8.36, 7.61], [-6.56, 5.89, 8.22], [-4.86, 7.38, 10.28], [-2.64, 9.33, 10.94], [-5.98, 6.4, 13.07], [-3.77, 8.34, 13.77], [-7.1, 5.46, 15.88], [-4.71, 7.53, 16.6], [-4.29, 8.24, 19.47], [-6.31, 5.96, 18.75], [-7.59, 12.75, 7.61], [-10.41, 10.27, 8.22], [-8.71, 11.77, 10.28], [-11.48, 9.33, 10.94], [2.29, 2.01, 13.07], [4.51, 3.95, 13.77], [-11.12, 9.6, 16.0], [3.19, 2.79, 16.48], [-7.28, 12.96, 18.64], [2.04, 1.91, 19.41], [0.11, 3.97, 7.61], [2.29, 5.89, 8.22], [-1.01, 3.0, 10.28], [1.21, 4.95, 10.94], [-2.13, 2.01, 13.07], [0.08, 3.95, 13.77], [1.43, 5.19, 16.39], [-1.3, 2.74, 16.17], [-0.23, 3.64, 18.71], [1.89, 5.6, 19.48], [-3.85, 4.45, 30.95], [-1.36, 6.64, 29.98], [-4.07, 6.21, 28.11], [-1.57, 8.4, 27.13], [-3.85, 4.45, 25.08], [-1.41, 6.66, 24.11], [-4.1, 6.18, 22.0], [-1.58, 8.36, 21.12], [-4.28, 7.96, 30.95], [-6.78, 5.76, 29.98], [-4.49, 9.72, 28.11], [-7.0, 7.52, 27.13], [-4.31, 7.95, 25.08], [-6.75, 5.75, 24.1], [-4.52, 9.68, 22.24], [-7.04, 7.52, 21.24], [1.99, 1.82, 30.95], [4.49, 4.01, 29.98], [1.78, 3.58, 28.11], [-0.72, 1.38, 27.13], [1.99, 1.82, 25.05], [4.51, 4.01, 24.08], [1.82, 3.63, 22.12], [-0.64, 1.49, 21.2], [-9.7, 7.08, 30.95], [-7.21, 9.27, 29.98], [-9.92, 8.84, 28.11], [-7.42, 11.03, 27.13], [-9.7, 7.07, 25.09], [-7.26, 9.28, 24.11], [-9.94, 8.79, 22.08], [-7.48, 10.96, 21.12], [1.57, 5.33, 30.95], [-0.93, 3.13, 29.98], [-3.64, 2.7, 28.11], [-1.15, 4.89, 27.13], [1.57, 5.33, 25.1], [-0.89, 3.15, 24.13], [-3.62, 2.7, 22.24], [-1.11, 4.92, 21.27]], "largest_force_eV_per_A": 0.02}, "notes_on_the_results": {"warnings": ["The joined cell has rearranged, moving an atom of Sn in Sn by 1.4 Å, and another search could end elsewhere."]}, "run_times": ["structure search with the learned potential PET-MAD and D3 (90 atoms): 131 s on 16 vCPUs (AMD EPYC).", "r²SCAN+rVV10 relaxation of a slab in our DFT code, 2 runs (40 to 90 atoms): 131 to 981 s each on 16 vCPUs (AMD EPYC).", "r²SCAN+rVV10 single point of a slab in our DFT code, 2 runs (40 to 90 atoms): 132 to 530 s each on 16 vCPUs (AMD EPYC).", "r²SCAN+rVV10 relaxation of a slab in our DFT code (50 atoms): 84 s on 16 vCPUs (AMD EPYC).", "r²SCAN+rVV10 single point of a slab in our DFT code (50 atoms): 67 s on 16 vCPUs (AMD EPYC)."]}